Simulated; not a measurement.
{"formula": "CoTi5N6", "space_group": "C2/m", "property": "orbital make-up of the electronic states", "method": {"name": "r²SCAN, with Löwdin's projections of the states", "program": "our DFT code", "known_error": "In our tests on 61 crystals, our DFT code and VASP agreed within 0.05 eV on a centre and 1 point on a share nine times in ten, but another choice of orbitals often changes a share by 10 to 60% of itself, and typically moves a centre by 0.1 eV, or by 0.3 for an early metal's d and 0.7 for a metal's p."}, "notes": ["Our DFT code projects the states on free atoms' orbitals, made orthogonal by Löwdin's method, and our own script averages over energy, so counts and shares are approximate.", "A shell's centre is the mean energy of the middle 80% of its filled states, over all its element's atoms, and its marks are the means around their 10% and 90% points. Its count includes its share of the bonds, so a formally empty shell has one too.", "What a shell has below the lowest energy that is counted, as in the 2s bands of N, O and F, is left out, so its count can be short.", "Energies are from the Fermi level, and states are counted down to −12 eV. A shell may have gaps between its marks, so its centre is a mean and needn't be a level. Weight in a distant band can pull a mark far out, and the centre too.", "Densities of states are of both spins, and are converged to about 5%, except beside narrow peaks and in dips. Those at the Fermi level are averaged over about 0.1 eV, so beside a steep edge they take in its tail.", "The rest of the states lies in shells that aren't named, such as most elements' outer s, or in no orbital, as between the atoms. Most metals' empty p shells aren't projected on, so their neighbours' counts and shares take in part of that weight.", "The remaining notes are on the crystal's structure and ground state.", "r²SCAN can give a metal moments that are too large, or that the real one lacks, and can choose the wrong order.", "r²SCAN puts the magnetic metals Cr, Fe and Co too low in energy beside many of their compounds, so this crystal's energy above the hull may be too high."], "caution": "The crystal's structure or ground state is in some doubt; see the notes after the results.", "values": {"filled_shells": {"Co 3d": {"electrons_per_atom": 7.5, "centre_eV": -2.58, "lower_mark_eV": -5.7, "upper_mark_eV": -0.7}, "Ti 3d": {"electrons_per_atom": 2.4, "centre_eV": -4.23, "lower_mark_eV": -6.8, "upper_mark_eV": -0.4}, "N 2p": {"electrons_per_atom": 4.2, "centre_eV": -5.29, "lower_mark_eV": -7.1, "upper_mark_eV": -2.9}}, "states_at_the_fermi_level_per_eV_per_atom": 0.35, "mean_states_per_eV_per_atom_in_ranges_from_the_fermi_level": {"−1.5 to 0 eV": 0.36, "−0.3 to 0 eV": 0.42, "0 to 0.3 eV": 0.48, "0 to 1.5 eV": 0.61}, "shares_at_the_fermi_level_percent": {"Ti 3d": 71, "N 2p": 14, "Co 3d": 13, "the rest": 2}, "states_at_the_fermi_level_per_eV_per_atom_of_its_element": {"Co 3d": 0.54, "Ti 3d": 0.61, "N 2p": 0.098}}, "structure": {"cell": {"a": 5.174, "b": 8.982, "c": 5.164, "beta": 109.46}, "sites": [["Co", "2a", 0, 0, 0], ["Ti", "2d", 0, 0.5, 0.5], ["Ti", "4g", 0, 0.3352, 0], ["Ti", "4h", 0, 0.1598, 0.5], ["N", "4i", 0.2556, 0, 0.7488], ["N", "8j", 0.2441, 0.3291, 0.7441]], "relaxed_in": "r²SCAN", "starting_structure": "a calculated one from the Alexandria database"}, "ground_state": {"method": "r²SCAN", "program": "our DFT code", "energy_above_hull_meV_per_atom": 46, "magnetic_order": "antiferromagnetic", "kind_of_order_is_decided_in_this_method": false}, "notes_on_the_results": {"notes": ["Within 1.5 eV of the Fermi level the density of states, per eV and atom and averaged over about 0.1 eV, is highest (1.05) at the upper end of that range. Within 1.5 eV of the Fermi level it is lowest (0.17) at −0.70 eV.", "The remaining notes are on the crystal's structure and ground state.", "The magnetic order is undecided, since the lowest states are too close to rank with confidence."]}, "run_times": {"this_property": ["Our DFT code, r²SCAN single point with density of states (24 atoms, 196 k-points, 1,568-point k-mesh for the density of states, spin-polarised): 2.0 min on 16 vCPUs (AMD EPYC)."]}}